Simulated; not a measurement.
{"formula": "SrP2O6", "space_group": "P2_1/c", "property": "orbital make-up of the electronic states", "method": {"name": "r²SCAN, with Löwdin's projections of the states", "program": "our DFT code", "known_error": "In our tests on 61 crystals, our DFT code and VASP agreed within 0.05 eV on a centre and 1 point on a share nine times in ten, but another choice of orbitals often changes a share by 10 to 60% of itself, and typically moves a centre by 0.1 eV, or by 0.3 for an early metal's d and 0.7 for a metal's p."}, "notes": ["Our DFT code projects the states on free atoms' orbitals, made orthogonal by Löwdin's method, and our own script averages over energy, so counts and shares are approximate.", "A shell's centre is the mean energy of the middle 80% of its filled states, over all its element's atoms, and its marks are the means around their 10% and 90% points. Its count includes its share of the bonds, so a formally empty shell has one too.", "What a shell has below the lowest energy that is counted, as in the 2s bands of N, O and F, is left out, so its count can be short.", "Energies are from the valence-band top, and states are counted down to −12 eV. A shell may have gaps between its marks, so its centre is a mean and needn't be a level. Weight in a distant band can pull a mark far out, and the centre too.", "The shares of the highest filled and the lowest empty state are means over any states that are degenerate with them. Those within 0.3 eV can differ, since a flatter band nearby can outweigh that state.", "The empty d shell of Sr is projected on for the shares, and not for the counts.", "The d shell of Sr is wide enough to take in part of the neighbours' states, so its weight in the filled states can be too high.", "The remaining notes are on the crystal's structure and ground state.", "The gap in r²SCAN is typically 20 to 30% too narrow, by our tests."], "caution": "Some of these results are doubtful; see the notes after them.", "structure": {"cell": {"a": 7.207, "b": 7.958, "c": 17.441, "beta": 90.61}, "sites": [["Sr", "4e", 0.017, 0.159, 0.3259], ["Sr", "4e", 0.482, 0.6155, 0.1035], ["P", "4e", 0.1381, 0.1965, 0.54], ["P", "4e", 0.2287, 0.0154, 0.1427], ["P", "4e", 0.2584, 0.711, 0.9101], ["P", "4e", 0.3715, 0.5139, 0.3065], ["O", "4e", 0.0685, 0.0573, 0.1921], ["O", "4e", 0.077, 0.7437, 0.9587], ["O", "4e", 0.1759, 0.0546, 0.5939], ["O", "4e", 0.1894, 0.1782, 0.4579], ["O", "4e", 0.229, 0.5928, 0.8444], ["O", "4e", 0.2367, 0.1348, 0.0693], ["O", "4e", 0.2406, 0.6611, 0.6141], ["O", "4e", 0.2938, 0.6017, 0.3819], ["O", "4e", 0.3025, 0.5933, 0.2346], ["O", "4e", 0.3407, 0.1698, 0.818], ["O", "4e", 0.4119, 0.6613, 0.9638], ["O", "4e", 0.4129, 0.0638, 0.189]], "relaxed_in": "r²SCAN", "starting_structure": "a measured one from the Crystallography Open Database"}, "values": {"filled_shells": {"P 3p": {"electrons_per_atom": 1.1, "centre_eV": -5.4, "lower_mark_eV": -9.9, "upper_mark_eV": -1.8}, "O 2p": {"electrons_per_atom": 5.1, "centre_eV": -2.51, "lower_mark_eV": -6.6, "upper_mark_eV": -0.4}}, "shares_within_0.3_eV_of_the_valence_band_top_percent": {"O 2p": 96, "Sr 4d": 1, "P 3p": 1, "the rest": 2}, "shares_within_0.3_eV_of_the_conduction_band_bottom_percent": {"Sr 4d": 7, "O 2p": 3, "P 3p": 1, "the rest": 89}, "shares_of_the_highest_filled_state_percent": {"O 2p": 97, "P 3p": 1, "the rest": 2}, "shares_of_the_lowest_empty_state_percent": {"Sr 4d": 6, "O 2p": 2, "the rest": 92}}, "ground_state": {"method": "r²SCAN", "program": "our DFT code", "energy_above_hull_meV_per_atom": 0, "magnetic_order": "none"}, "notes_on_the_results": {"notes": ["The rest of the states lies in shells that aren't named, such as most elements' outer s, or in no orbital, as between the atoms. At the conduction-band bottom it is so large that the named shells are a poor description. Most metals' empty p shells aren't projected on, so their neighbours' counts and shares take in part of that weight."]}, "run_times": {"this_property": ["Our DFT code, r²SCAN single point with density of states, 2 runs (72 atoms, 48 k-points, 224-point k-mesh for the density of states): 5.5 to 5.9 min each on 16 vCPUs (AMD EPYC).", "Of these, the runs added for the analysis of the shells (methods run: r²SCAN) used 94 vCPU-minutes.", "Of these, the runs added for the analysis of the band edges (methods run: r²SCAN) used 89 vCPU-minutes.", "A calculation may also rest on runs that weren't added for it."]}}